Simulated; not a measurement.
{"formula": "SiBr4", "space_group": "P2_1/c", "property": "spin–orbit splittings at the band edges", "method": {"name": "r²SCAN with spin–orbit coupling", "program": "dft", "known_error": "In our tests on 11 semiconductors with no atom heavier than tellurium, r²SCAN's split-off energies were typically 5% under the measured ones (in Carrier and Wei, arXiv:cond-mat/0403409), while its gaps are usually too narrow, and its spin splittings have had only one test against measurement (Sakano et al., arXiv:1205.3005)."}, "notes": ["The bands, and so the gap, were made self-consistent with spin–orbit coupling, with no atom moved.", "The crystal has an inversion, which with time reversal keeps every level twofold, so no band's spins are split.", "Coordinates of k are in the reciprocal axes of the conventional cell.", "The remaining notes are on the crystal's structure and ground state.", "In a crystal of molecules, the gap in r²SCAN+rVV10 was typically 35 to 45% narrower than by G₀W₀ in our tests."], "structure": {"cell": {"a": 9.997, "b": 6.639, "c": 10.096, "beta": 102.11}, "sites": [["Si", "4e", 0.2515, 0.0746, 0.1382], ["Br", "4e", 0.0788, 0.5801, 0.6973], ["Br", "4e", 0.1929, 0.1126, 0.5828], ["Br", "4e", 0.3044, 0.5813, 0.4645], ["Br", "4e", 0.4287, 0.0711, 0.3087]], "relaxed_in": "r²SCAN+rVV10", "starting_structure": "a measured one from the Crystallography Open Database"}, "values": {"r²SCAN_gap_without_the_coupling_eV": 4.64, "r²SCAN_gap_with_the_coupling_eV": 4.6, "valence_top_at": "zone-boundary point k = (0.5, 0, 0)", "conduction_bottom_at": "Γ", "valence_spin_splitting_meV": 0, "valence_spin_splitting_coefficient_α_eV_Å": 0, "conduction_spin_splitting_meV": 0, "conduction_spin_splitting_coefficient_α_eV_Å": 0}, "ground_state": {"method": "r²SCAN+rVV10", "program": "dft", "energy_above_hull_meV_per_atom": 0, "magnetic_order": "none"}, "notes_on_the_results": {"notes": ["Without the coupling, neither edge is a threefold level that lies clear of the other bands, so no split-off energy is given."]}, "run_times": {"this_property": ["r²SCAN single point (20 atoms, 18 k-points): 11 s on 4 vCPUs (AMD EPYC).", "r²SCAN single point (20 atoms, 54 k-points): 7 s on 16 vCPUs (AMD EPYC).", "r²SCAN single point with band energies, 2 runs (20 atoms, 18 k-points): 8 s (bands at 25 k-points) and 13 s (bands at 54 k-points) on 16 vCPUs (AMD EPYC).", "r²SCAN+SOC single point with band energies (20 atoms, 18 k-points, with a search for the band edges over many further k-points): 18 s on 16 vCPUs (AMD EPYC).", "Together these used 13 vCPU-minutes."]}}